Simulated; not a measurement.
{"formula": "Th(SeO3)(SeO4)", "space_group": "P2_1/c", "property": "effective masses", "method": {"name": "r²SCAN without spin–orbit coupling or phonons, as the bare bands' conductivity masses, averaged over each edge's carriers at 300 K", "program": "The DFT code and BoltzTraP2 26.3.1"}, "notes": ["A carrier's mass is the harmonic mean over directions.", "The distance to the next band is the least at one k-point, among the states within 0.1 eV of the edge.", "In reality an actinide's 5f bands are much changed by spin–orbit coupling and by correlation, which are left out, so the figures for any edge that is made of them are only a rough guide.", "Coordinates of k are in the reciprocal axes of the conventional cell.", "The remaining notes are on the crystal's structure and ground state.", "The gap in r²SCAN is typically 20 to 30% too narrow, by our tests."], "caution": "Some of these results are doubtful; see the notes after them.", "values": {"electron_mass_mₑ": 4.6, "electron_masses_by_direction_mₑ": {"at 5° from the normal to the ab plane": 3.0, "along b": 4.9, "at 5° from a": 8.9}, "electron_density_of_states_mass_mₑ": 7.4, "effective_density_of_conduction_states_at_300_K_per_cm3": 5.1e+20, "conduction_bottom_at": "Γ", "distance_to_the_next_conduction_band_eV": 0.0, "hole_mass_mₑ": 12, "hole_masses_by_direction_mₑ": {"normal to the bc plane": 10, "along c": 13, "along b": 15}, "hole_density_of_states_mass_mₑ": 12, "effective_density_of_valence_states_at_300_K_per_cm3": 1.1e+21, "valence_top_at": "near k = (0.23, 0, −0.21)", "distance_to_the_next_valence_band_eV": 0.0}, "structure": {"cell": {"a": 7.087, "b": 9.556, "c": 9.084, "beta": 103.36}, "sites": [["Th", "4e", 0.2083, 0.0399, 0.3655], ["Se", "4e", 0.1213, 0.6815, 0.5183], ["Se", "4e", 0.3283, 0.0949, 0.7483], ["O", "4e", 0.0449, 0.585, 0.3679], ["O", "4e", 0.0568, 0.2349, 0.9072], ["O", "4e", 0.1058, 0.0598, 0.6262], ["O", "4e", 0.252, 0.691, 0.9748], ["O", "4e", 0.269, 0.5885, 0.6483], ["O", "4e", 0.3367, 0.2286, 0.2554], ["O", "4e", 0.4495, 0.061, 0.6082]], "relaxed_in": "r²SCAN", "starting_structure": "a calculated one from the Materials Project"}, "ground_state": {"method": "r²SCAN", "program": "dft", "energy_above_hull_meV_per_atom": 0, "magnetic_order": "none"}, "notes_on_the_results": {"notes": ["The valence band comes within 0.02 eV of its top at Γ too."], "on_the_method": {"known_error": "We have no test on bands as narrow as its electrons' and holes', whose masses depend strongly on the functional, and whose real carriers often hop as small polarons."}}, "run_times": {"this_property": ["r²SCAN single point with band energies, 6 runs (40 atoms, 20 k-points): from 12 s (bands at 1 k-point) to 2.9 min (bands at 320 k-points) on 16 vCPUs (AMD EPYC), summing to 7.4 min.", "BoltzTraP2, band interpolation and Boltzmann transport (40 atoms, 16 bands, 474 irreducible k-points): 5 s on 4 vCPUs (Intel Xeon).", "Together these used 2.0 vCPU-hours."]}}